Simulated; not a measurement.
{"subject": "2H-WSe₂ with Nb on 3.12% of the W sites (5.0×10²⁰ cm⁻³)", "series": ["Dopants on 3.12% of the W sites of 2H-WSe₂ (5.0×10²⁰ cm⁻³)", "Nb on W in 2H-WSe₂"], "host": {"name": "2H-WSe₂", "space_group": "P6_3/mmc", "conventional_vectors_ang": {"a": [3.3, 0.0, 0.0], "b": [-1.65, 2.858, 0.0], "c": [0.0, 0.0, 13.151]}, "about": "Its lattice was relaxed beforehand in our DFT code, with r²SCAN+rVV10. It's the bulk layered crystal, and not a monolayer. Where the cell has several layers, only one holds a dopant.", "conduction_edge_at": "0.54 of the way from Γ to K", "valence_edge_at": "Γ"}, "cell": {"about": "One neutral dopant in a periodic cell with the undoped lattice, so the dopants form an ordered array, all of them substitutional, with no pairs, clusters or compensating defects. It doesn't show whether so much can be dissolved, or how much of it would be active in a real sample. In particular, one neutral dopant can't form a negative DX centre by taking another's electron.", "formula": "W31Se64Nb", "nearest_dopants_apart_ang": 13.2, "vectors_ang": [[0.0, 0.0, 13.151], [13.2, 0.0, 0.0], [6.6, 11.432, 0.0]]}, "structure": {"method": "r²SCAN+rVV10 in VASP 6.6.1 (our patched build), on a k-mesh of 3×3×3, through Γ, with our own optimiser. PBEsol first relaxed 6 starts with no symmetry in a cell of 72 atoms: the dopant on its site, with its neighbours moved out or in, with a bond broken in either of two ways, and shaken. r²SCAN+rVV10 then relaxed the lowest few there, each with the symmetry that it nearly had, and the best once more with no symmetry and a bond stretched. The lowest, and up to three others that might be lower at this concentration, were then relaxed in this cell. A form with less symmetry is taken only if it's lower by about 0.03 eV. In r²SCAN+rVV10, a dopant whose valence differs from the replaced atom's began with a moment, and unless one is given lost it, or was lower without it. A hybrid's own relaxation, which wasn't run, might trap a carrier that this leaves free.", "site": "W site, beside 6 Se", "point_group": "-6m2", "keeps_the_site's_symmetry": true, "dopant's_move_ang": 0.0, "bonds_ang": ["Se 2.570", "Se 2.570", "Se 2.570", "Se 2.570", "Se 2.570", "Se 2.570"], "the_replaced_atom's_bonds_ang": ["Se 2.533", "Se 2.533", "Se 2.533", "Se 2.533", "Se 2.533", "Se 2.533"], "atoms_near_the_dopant_ang": ["Nb 0.000 0.000 0.000", "Se -1.682 -0.971 1.684", "Se -1.682 -0.971 -1.683", "Se 0.000 1.942 1.684", "Se 0.000 1.942 -1.683", "Se 1.681 -0.971 1.684", "Se 1.681 -0.971 -1.683", "W 1.650 2.874 0.000", "W -1.664 -2.866 0.000", "W 3.314 -0.008 0.000", "W 1.664 -2.866 0.000", "W -3.314 -0.008 0.000", "W -1.650 2.874 0.000", "Se 3.297 1.904 1.662", "Se 3.297 1.904 -1.662", "Se 0.000 -3.807 1.662", "Se 0.000 -3.807 -1.662", "Se -3.297 1.904 1.662", "Se -3.297 1.904 -1.662"]}, "lattice_strain": {"method": "r²SCAN+rVV10 in VASP 6.6.1 (our patched build): the doped cell's stress, less the undoped cell's and corrected for the plane waves' cutoff and the forces left on its atoms, over the host's stiffness. This is the strain that would free the cell, to first order, averaged over the dopant's orientations. It includes the free carriers' own effect. The bands below are at the undoped lattice, and the gap's further change is the undoped host's under this strain, in r²SCAN+rVV10.", "known_error": "Against measured lattices, for 17 dopants in Si, Ge, diamond, GaAs, GaSb and two oxides, the median error in the strain over the dopants' density was 0.25 Å³, or 9%, with every sign right, which passed our check. In those oxides, Nb's in SrTiO₃ was 1% too large, and Sn's in In₂O₃ 37% too small. It has no layered host. ", "mean_linear_strain_percent": -0.017, "by_axis_percent": {"across c": 0.231, "along c": -0.513}, "linear_strain_over_the_dopants'_density_ang3": -0.33, "gap's_further_change_eV": -0.027}, "bands": {"method": "Each method is a self-consistent run in VASP 6.6.1 (our patched build) on the structure above, with a Gaussian smearing of 0.08 eV and no spin–orbit coupling. Our own script unfolds its orbitals by projecting them on the host's Bloch states. A doped cell's band edge is where most of the weight of the host's edge state has gone, so the dopant's own states may lie in the gap beyond it. Where the dopant splits degenerate states, an edge or valley is the mean of those that fold onto one k-point of the cell. Changes are from the same cell with no dopant, and an edge's own shift is against the mean potential at the cores of the host's atoms beyond the dopant's neighbours. A share on an atom is that of the weight within all the atoms' spheres. Carriers count as free where over half of their orbital (or 35%, if that gives a whole number of them) lies on the host's few states nearest the edge, or nearly all on its nearest dozen, and the edge itself holds some. Two filled orbitals that share one such state evenly count as one. The plane waves reach 330 eV, with the PAW files Nb_sv, Se_GW and W_sv. The undoped host's Fermi surface for that many carriers comes from fine k-meshes of its primitive cell, in the same method, at 0 K, and gives the rigid bands' values. The unfolded band's shift and slope at 4 pairs of k-points then give the values with the dopant, and those with the same carriers in a uniform background in its place. Those points lie away from the array's Bragg planes, on HSE06's surface for the nearest of 0.5, 1, 2 or 3 carriers in the cell. An ordered array also slows an orbital just by mixing in the host's states that it folds nearby, as a random alloy wouldn't. So the slope is divided by that which the same mixture of up to 14 of the nearest would have in the rigid bands. The Fermi level and the edges keep the array's repulsion between those states, except among nearly level ones, whose mean is taken. The optical mass is ne²/ε₀ωp², with ωp unscreened, so a measured plasma edge lies lower by about √ε∞. It has no enhancement by phonons. None of these functionals has the carriers' dynamical screening, which narrows a real doped crystal's gap, and only the hybrid has part of their exchange. The array folds host states near the valence edge onto each other, and the dopant's self-consistent potential mixes them. The scattering potential is the root-mean-square matrix element between those that first become nearly level, about 0.27 eV from the edge and 0.95 Å⁻¹ apart, times the cell's volume. Where a second band is nearly level at the same wavevector, the mean includes the element with it too, which may be zero by symmetry. In the Born approximation the rate of scattering between them goes as its square. It isn't a mobility, and says nothing of scattering between other states. It's left out where the dopant mixes them strongly with further levels.", "known_error": "The masses missed our check against measured plasma energies: for 10 pairs of host and dopant, HSE06's median error was 32%, and the meta-GGAs' 19 to 34%. In HSE06, Mo in In₂O₃ got no mass, and counts as a miss. P in Ge was within 1%, Sn in In₂O₃ about 10% too light, C in GaAs 45% too heavy, and Nb in SrTiO₃ 65% too light. Two labs' masses for Al in ZnO themselves differ by a factor of 1.8. The rise of the absorption edge, or of the Fermi level over the valence edge, missed our check: for 10 donors in oxides and GaN, HSE06's was always above the measured one, by a median of 0.24 eV, or 82%, and the meta-GGAs' by 0.23 to 0.29 eV. It had the right order in 39 of the 41 pairs of one lab's samples that differ by over 0.05 eV. The gap's narrowing by carriers missed our check: for Si in β-Ga₂O₃ and Zn in GaAs, HSE06 gave only about 12% of that inferred from measurements, and the meta-GGAs about 5%. In our tests on F in ZnO and Al in Si, a cutoff of 620 eV with finer grids moved the meta-GGAs' change of gap, Fermi level and mass by at most 1%. For Al in 54 atoms of Si, a finer k-mesh moved HSE06's by 3%, 1% and under 1%. The array's shape matters. For 147 dopants in two shapes of cell, scaled to one concentration, r²SCAN's change of gap differed by a median of 0.012 eV (28% of it), and for one in ten by over 0.04 eV, or more than its own size. Between two shapes of cell, for 120 donors and acceptors in r²SCAN, the dopant's effect on the Fermi level differed by a median of 0.006 eV (2% of its depth), and for one in ten by over 0.04 eV (9%). Its effect on the mass differed by under 4% of the mass for nine in ten. ", "r²SCAN, a meta-GGA": {"k_mesh": "4×4×4, shifted off Γ", "spin": "It was run without spin.", "outcome": "Each dopant gives 1 free hole to the host's valence band, or 5.0×10²⁰ cm⁻³.", "undoped_gap_eV": 1.136, "gap_change_eV": -0.029, "conduction_edge": {"shift_eV": 0.024, "weight_kept_percent": 99, "on_the_dopant_percent": 1.0}, "valence_edge": {"shift_eV": 0.053, "weight_kept_percent": 97, "on_the_dopant_percent": 3.4}, "next_valleys": [{"band": "conduction", "at": "0.25 of the way from K to H", "from_the_edge_when_undoped_eV": 0.255, "change_eV": 0.014}, {"band": "valence", "at": "K", "from_the_edge_when_undoped_eV": 0.225, "change_eV": -0.037}], "free_holes": {"with_the_dopant": {"fermi_level_below_the_valence_edge_eV": 0.227, "fermi_level_below_the_conduction_edge_eV": 1.334, "optical_mass_in_electron_masses": 0.88, "unscreened_plasma_energy_eV": 0.888}, "undoped_in_a_uniform_background": {"gap_change_eV": 0.007, "fermi_level_below_the_valence_edge_eV": 0.257, "optical_mass_in_electron_masses": 0.856, "unscreened_plasma_energy_eV": 0.901}, "undoped_with_rigid_bands": {"fermi_level_below_the_valence_edge_eV": 0.258, "optical_mass_in_electron_masses": 0.852, "optical_mass_by_axis": {"across c": 0.776, "along c": 1.06}, "unscreened_plasma_energy_eV": 0.903, "states_at_the_fermi_level_per_eV_cm3": 4.2e+21}, "rigid_bands'_change_with_spin_orbit_coupling": {"fermi_level's_depth_eV": -0.053, "optical_mass_percent": -15}}, "band_at_the_fermi_surface": {"slope_over_the_undoped_band's": 0.97, "at_each_pair_of_k_points": [0.97, 0.97, 0.97, 0.97], "with_only_the_seven_nearest_put_down_to_the_array": 0.95, "with_the_array's_own_slowing": 0.78, "weight_kept_percent": 81, "on_the_dopant_percent": 6.3, "mostly_in_its_shell": "d", "on_the_replaced_atom_when_undoped_percent": 2.3}, "scattering_potential_for_holes_eV_ang3": 32.0}, "TASK, a meta-GGA made for band gaps": {"k_mesh": "4×4×4, shifted off Γ", "spin": "It was run without spin.", "outcome": "Each dopant gives 1 free hole to the host's valence band, or 5.0×10²⁰ cm⁻³.", "undoped_gap_eV": 1.395, "gap_change_eV": -0.038, "conduction_edge": {"shift_eV": 0.023, "weight_kept_percent": 98, "on_the_dopant_percent": 0.8}, "valence_edge": {"shift_eV": 0.062, "weight_kept_percent": 97, "on_the_dopant_percent": 3.6}, "next_valleys": [{"band": "conduction", "at": "0.25 of the way from K to H", "from_the_edge_when_undoped_eV": 0.096, "change_eV": 0.018}, {"band": "valence", "at": "K", "from_the_edge_when_undoped_eV": 0.222, "change_eV": -0.036}], "free_holes": {"with_the_dopant": {"fermi_level_below_the_valence_edge_eV": 0.234, "fermi_level_below_the_conduction_edge_eV": 1.591, "optical_mass_in_electron_masses": 0.827, "unscreened_plasma_energy_eV": 0.916}, "undoped_in_a_uniform_background": {"gap_change_eV": 0.003, "fermi_level_below_the_valence_edge_eV": 0.265, "optical_mass_in_electron_masses": 0.809, "unscreened_plasma_energy_eV": 0.927}, "undoped_with_rigid_bands": {"fermi_level_below_the_valence_edge_eV": 0.265, "optical_mass_in_electron_masses": 0.807, "optical_mass_by_axis": {"across c": 0.729, "along c": 1.03}, "unscreened_plasma_energy_eV": 0.928, "states_at_the_fermi_level_per_eV_cm3": 4.3e+21}}, "band_at_the_fermi_surface": {"slope_over_the_undoped_band's": 0.98, "at_each_pair_of_k_points": [0.97, 0.98, 0.98, 0.98], "with_only_the_seven_nearest_put_down_to_the_array": 0.95, "with_the_array's_own_slowing": 0.77, "weight_kept_percent": 79, "on_the_dopant_percent": 6.5, "mostly_in_its_shell": "d", "on_the_replaced_atom_when_undoped_percent": 2.3}, "scattering_potential_for_holes_eV_ang3": 36.0}, "LAK, a meta-GGA made for gaps and bonding": {"k_mesh": "4×4×4, shifted off Γ", "spin": "It was run without spin.", "outcome": "Each dopant gives 1 free hole to the host's valence band, or 5.0×10²⁰ cm⁻³.", "undoped_gap_eV": 1.201, "gap_change_eV": -0.034, "conduction_edge": {"shift_eV": 0.025, "weight_kept_percent": 99, "on_the_dopant_percent": 1.0}, "valence_edge": {"shift_eV": 0.059, "weight_kept_percent": 97, "on_the_dopant_percent": 3.5}, "next_valleys": [{"band": "conduction", "at": "0.25 of the way from K to H", "from_the_edge_when_undoped_eV": 0.263, "change_eV": 0.017}, {"band": "valence", "at": "K", "from_the_edge_when_undoped_eV": 0.223, "change_eV": -0.029}], "free_holes": {"with_the_dopant": {"fermi_level_below_the_valence_edge_eV": 0.235, "fermi_level_below_the_conduction_edge_eV": 1.402, "optical_mass_in_electron_masses": 0.835, "unscreened_plasma_energy_eV": 0.912}, "undoped_in_a_uniform_background": {"gap_change_eV": 0.001, "fermi_level_below_the_valence_edge_eV": 0.265, "optical_mass_in_electron_masses": 0.81, "unscreened_plasma_energy_eV": 0.926}, "undoped_with_rigid_bands": {"fermi_level_below_the_valence_edge_eV": 0.264, "optical_mass_in_electron_masses": 0.809, "optical_mass_by_axis": {"across c": 0.751, "along c": 0.955}, "unscreened_plasma_energy_eV": 0.927, "states_at_the_fermi_level_per_eV_cm3": 4.2e+21}}, "band_at_the_fermi_surface": {"slope_over_the_undoped_band's": 0.97, "at_each_pair_of_k_points": [0.96, 0.97, 0.97, 0.97], "with_only_the_seven_nearest_put_down_to_the_array": 0.95, "with_the_array's_own_slowing": 0.79, "weight_kept_percent": 82, "on_the_dopant_percent": 6.2, "mostly_in_its_shell": "d", "on_the_replaced_atom_when_undoped_percent": 2.3}, "scattering_potential_for_holes_eV_ang3": 32.0}, "no_result": {"HSE06": "It wasn't run in this cell."}, "agreement": "The methods agree on the number of free carriers. At the undoped lattice the gap narrows in r²SCAN, TASK and LAK. Against the rigid bands', the optical mass changes by no more than 8% in r²SCAN, TASK and LAK."}, "run_times": ["PBEsol relaxation of a doped cell in VASP, 6 runs (72 atoms): 431 to 1,219 s each on 16 vCPUs (AMD EPYC).", "r²SCAN+rVV10 relaxation of a doped cell in VASP, 3 runs (72 to 96 atoms): 809 to 2,370 s each on 32 vCPUs (AMD EPYC).", "r²SCAN bands of the doped cell in VASP (96 atoms): 1,505 s on 32 vCPUs (AMD EPYC).", "r²SCAN+rVV10 stress of the doped cell in VASP (96 atoms): 1,115 s on 32 vCPUs (Intel Xeon).", "r²SCAN+rVV10 stress of the undoped cell in VASP (96 atoms): 1,237 s on 32 vCPUs (AMD EPYC).", "r²SCAN bands of the undoped cell in VASP (96 atoms): 1,706 s on 32 vCPUs (AMD EPYC).", "r²SCAN bands of the undoped cell with carriers in a uniform background in VASP (96 atoms): 1,156 s on 32 vCPUs (Intel Xeon).", "TASK bands of the doped cell in VASP (96 atoms): 970 s on 32 vCPUs (AMD EPYC).", "TASK bands of the undoped cell in VASP (96 atoms): 1,294 s on 32 vCPUs (Intel Xeon).", "TASK bands of the undoped cell with carriers in a uniform background in VASP (96 atoms): 844 s on 32 vCPUs (Intel Xeon).", "LAK bands of the doped cell in VASP (96 atoms): 1,181 s on 32 vCPUs (AMD EPYC).", "LAK bands of the undoped cell in VASP (96 atoms): 1,662 s on 32 vCPUs (AMD EPYC).", "LAK bands of the undoped cell with carriers in a uniform background in VASP (96 atoms): 1,701 s on 32 vCPUs (AMD EPYC)."]}